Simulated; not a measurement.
{"material": "amorphous Si₆₄N₃₁H₅ at 2.608 g/cm³", "nominal_atomic_percent": {"H": 5.0, "N": 31.0, "Si": 64.0}, "how_its_cells_were_made": "Learned potentials (NEPs) cooled 6 melts of about 106 atoms (starting temperature 3300 to 3700 K) at 7.2 to 32 K/ps, at the stated density. Of several coolings of each, the amorphous one of lowest energy was annealed by the learned potential PET-MAD. The amorphous ones were 6 from NEP89. VASP, in r²SCAN+rVV10 without spin, then relaxed each glass's atoms at 0 K. Springs hindered gas molecules from forming while it was hot. The density is an input. So fast a quench leaves far more dangling bonds than a real film has, and the composition may really crystallise or unmix.", "cell": "Number 5 of 6. One cell's values scatter about the glass's.", "atoms_in_the_cell": {"H": 5, "N": 33, "Si": 68}, "structure": {"method": "A learned potential's quench, last relaxed in r²SCAN+rVV10 by our DFT code.", "cubic_cell_side_angstrom": 11.481, "positions_angstrom": {"H": [[0.58, 7.64, 8.87], [9.77, 4.56, 2.69], [0.84, 1.03, 5.89], [3.25, 9.13, 5.41], [3.69, 8.23, 10.81]], "N": [[6.53, 5.98, 0.11], [0.99, 8.98, 6.92], [3.26, 7.48, 7.44], [7.44, 0.17, 6.28], [0.61, 3.5, 5.96], [5.27, 4.34, 7.98], [2.74, 5.36, 9.02], [9.99, 10.4, 6.75], [9.53, 7.15, 2.67], [2.67, 9.93, 3.23], [10.99, 5.61, 4.54], [9.83, 1.75, 6.36], [7.68, 8.83, 5.85], [8.12, 6.18, 5.02], [9.3, 10.33, 4.15], [10.23, 7.94, 5.5], [9.88, 6.21, 9.42], [9.07, 5.37, 0.35], [9.69, 4.5, 6.97], [8.36, 3.39, 4.63], [3.22, 4.91, 6.3], [11.4, 9.44, 2.66], [8.26, 6.89, 7.73], [7.84, 4.46, 9.29], [0.73, 6.17, 6.9], [5.72, 6.67, 6.49], [1.31, 7.65, 4.55], [7.38, 2.75, 7.15], [0.52, 10.48, 4.86], [9.46, 9.36, 0.55], [5.78, 4.37, 4.98], [7.32, 5.21, 2.61], [5.24, 6.74, 9.36]], "Si": [[9.29, 9.36, 5.57], [3.37, 8.76, 2.12], [5.0, 5.06, 6.37], [8.95, 5.6, 2.03], [5.08, 0.3, 2.02], [2.1, 6.81, 1.7], [2.36, 3.34, 6.2], [9.05, 0.34, 7.06], [8.82, 3.15, 6.29], [2.2, 3.9, 9.84], [9.85, 9.4, 10.25], [0.83, 3.05, 1.77], [10.8, 1.73, 3.12], [5.41, 2.71, 4.41], [9.67, 6.74, 4.39], [4.49, 1.24, 7.89], [6.4, 2.2, 2.32], [0.92, 0.45, 8.69], [6.02, 6.04, 1.78], [6.64, 3.44, 8.55], [11.31, 2.03, 5.46], [9.11, 1.1, 11.37], [7.26, 2.54, 0.18], [6.36, 1.56, 6.33], [3.75, 9.59, 0.01], [1.21, 9.24, 3.83], [2.72, 8.99, 6.78], [8.32, 10.65, 1.0], [4.13, 1.53, 0.11], [5.65, 8.32, 2.33], [2.36, 4.13, 3.22], [3.13, 2.17, 4.31], [10.43, 8.38, 1.69], [4.97, 7.51, 7.84], [6.5, 7.31, 10.46], [7.66, 4.75, 11.04], [2.41, 2.23, 8.23], [0.37, 7.66, 6.03], [4.48, 5.17, 9.36], [6.55, 10.15, 5.95], [7.4, 7.15, 6.28], [2.4, 6.0, 7.44], [11.21, 4.94, 6.15], [5.82, 1.54, 9.9], [5.66, 9.66, 7.99], [8.06, 11.18, 3.31], [8.96, 5.38, 8.26], [0.22, 3.61, 11.01], [10.51, 5.59, 10.89], [4.04, 3.85, 11.27], [2.23, 10.34, 9.86], [3.79, 5.17, 1.67], [6.14, 9.46, 0.13], [1.07, 6.09, 3.75], [10.85, 10.83, 3.58], [0.6, 8.65, 9.94], [6.0, 10.19, 3.62], [0.4, 7.26, 0.27], [7.35, 4.8, 4.31], [1.86, 1.13, 0.9], [6.69, 10.82, 9.7], [0.24, 10.5, 6.62], [8.89, 11.4, 9.38], [2.89, 0.17, 2.86], [3.62, 10.6, 8.06], [11.44, 1.27, 10.8], [8.49, 2.08, 3.39], [8.65, 7.54, 9.33]]}}, "density": {"method": "It's an input.", "g_per_cm3": 2.61}, "pressure": {"method": "The static pressure at that density, in r²SCAN+rVV10 by our DFT code.", "known_error": "It was within 1.5 GPa of VASP's in 19 films. It depends on the quench, and isn't a prediction of a deposited film's stress.", "gpa": 0.0}, "thermal_conductivity": {"method": "Calculated by the harmonic theory of Allen and Feldman, in r²SCAN+rVV10 without spin, by our plane-wave PAW DFT code. That relaxed the cell's atoms again at its volume, to 0.003 eV/Å, and found its force constants by perturbation theory, at 500 eV and the k-point (¼, ¼, ¼). They were interpolated to 4×4×4 wavevectors, with the long-ranged forces of the Born charges. A mode's diffusivity sums its couplings to the others by the heat flux, and we gave that sum's delta function a Gaussian's standard deviation of 1.3 meV, which is four spacings of the lower half of the modes. The modes have Bose–Einstein statistics, and the structure is frozen at every temperature. Anharmonicity, the long free paths of sound waves, any electrons' heat and a film's interfaces are left out.", "known_error": "It failed its check, and can read far too low. For 17 films of silicon nitride, silicon and carbon at room temperature, it gave a median 0.7 of the measured value, and 0.4 to 1.0 for eight in ten. It told them apart no better than one constant does. Hydrogenated silicon came out at a third of the measured value, and a bulk diamond-like carbon at under a tenth. Three carbon films read 0.8 to 1.5 at room temperature, and 0.4 to 0.9 at 100 K.", "cautions": ["Some of these results are doubtful; see the notes after them."], "at_300_k_w_per_m_k": 0.873, "along_x_y_and_z_at_300_k_w_per_m_k": [0.926, 0.871, 0.823], "by_temperature_w_per_m_k": {"100 K": 0.426, "150 K": 0.613, "200 K": 0.736, "250 K": 0.817, "300 K": 0.873, "400 K": 0.942, "500 K": 0.981, "600 K": 1.0}, "notes_on_the_results": {"cautions": ["In this cell, halving or doubling the Gaussian changes the value at 100 K by 15%."]}}, "dielectric_response": {"method": "Perturbation theory in r²SCAN+rVV10 by our DFT code, on a shifted 2×2×2 mesh, with the ions' part from the harmonic modes at Γ. One soft mode can dominate that part in a cell.", "known_error": "These weren't checked against measurements, and defect levels in a quenched cell's gap can inflate them. In 16 cells the electronic constant was a median 7% above that of a method in VASP, and the static one 11%.", "electronic_dielectric_constant": 11.0, "static_dielectric_constant": 14.6, "mean_born_charges_e": {"H": -0.57, "N": -3.24, "Si": 1.61}}, "run_times": ["r²SCAN+rVV10 relaxation, perturbation theory with a field and Allen–Feldman sums in our DFT code (106 atoms): 821 s on 16 vCPUs (AMD EPYC)."]}